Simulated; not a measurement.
{"step": "SiCl4* → SiCl3* + Cl*", "covered_by": "Me-amd*, 5 in the cell, or 3.2 a nm²", "abbreviations": {"Me-amd": "N,N'-dimethylacetamidinate, C4H9N2"}, "face": "CoSi(100)", "about": "Part of a network of reactions for the thermal atomic layer deposition of CoSi on itself. The slab was cut from the crystal at rev-vdW-DF2's lattice (a = 4.419 Å), and is 7.5 Å thick, with its lowest 50% of atoms held and Co and Si outermost. In rev-vdW-DF2 it had the lowest surface energy, by only 1 to 3%, of 29 endings of 6 low-index faces that aren't polar, each in its smallest cell, at chemical potentials midway between those of the film's equilibria with its two neighbouring solids. In rev-vdW-DF2's tests of this slab with Cl, CO and an adatom, a finer k-mesh than the energies' moved an energy of adsorption by up to 0.008 eV (0.5%), a wider cell (where the site was the same) by 0.005 eV (0.3%), and more held layers by 0.01 eV (0.7%), where the percentages are of those energies' mean size. The clean slab has no moment in rev-vdW-DF2, but r²SCAN+rVV10 has a magnetic state that is 20 meV an atom lower, which isn't used.", "method": "Plane-wave PAW DFT in our DFT code. rev-vdW-DF2 made the structures and vibrations, from starts that learned potentials proposed, and r²SCAN+rVV10, optB88-vdW and RPBE are single points on those structures. optB88-vdW is close kin to rev-vdW-DF2, so their agreement shows little. RPBE has no dispersion, so it binds large fragments too weakly, to the slab and to each other. A star marks what is adsorbed. Energies are electronic, with no zero-point energy unless they say so. PET-MAD ran with D3 dispersion. The slab is Co64Si64, with its lowest 64 atoms held, in a cell of 1.56 nm² by 27.5 Å, with a dipole correction. Its k-mesh is 2×2 shifted for structures and 2×2 shifted for energies, which are extrapolated from a Gaussian smearing of 0.2 eV. Each energy had a search for lower electronic states. rev-vdW-DF2's also tested for a magnet, and the other methods have spin only where it found one. In a bond or a structure the slab's atoms are marked (s) and the layer's (l), and z is from the slab's highest atom under the layer alone. Atoms count as bonded within 1.22 times the sum of their covalent radii plus 0.1 Å, and hollows of different stacking aren't told apart. Wavenumbers are with the slab held still, so by the reduced mass the stretch of a bond to one of its atoms is too low, by up to about half where that atom is much the lighter. The layer is held still too, so the stretch of a heavy atom's bond to one of its light atoms can be several times too low. The layer's copies are spectators, and whatever the equation names is added to them. Every structure has that same count, which stay whole on the slab but are arranged anew, and its energy is taken against the layer alone, as its own search arranged it, which needn't be the lowest way. What is added can squeeze the spectators into the rest of a small cell, which can cost more than on a wide face at this coverage. Only a metal atom that is added, bare or in a complex, may bond to spectators, and not if one of its ligands is their like. Any other bond to one counts as another species, and so as another step. Whether such a layer would form, or last at a process's temperature, isn't tested here. Each reactant and product is at its lowest found, in a cell of its own with the whole layer. But SiCl4* was sought by landing the free molecule, so a lower form may lie behind a barrier. A path may pass through such a form, and the values still count from the given one.", "the_layer_alone_in_rev-vdW-DF2": {"copies_by_their_bonds": {"N to 1 Co; N to 1 Si": 5}}, "search": "The learned potential PET-MAD began 18 scans and 40 guesses with the bonds half made, tried tops in 96 further arrangements of the spectators, and refined the lowest. DFT tried 3 of its lowest paths, and a lower one may exist. Moves between sites, of the spectators too, are taken to be faster than the step.", "known_errors": ["Against 15 barriers of small molecules on Ru, Rh, Ir and NiAl, derived from measurements (three are those of functionals that match molecular beams, one of them RPBE), the mean absolute error was 0.41 eV (46% of the mean size) in rev-vdW-DF2, 0.50 (55%) in r²SCAN+rVV10, 0.35 (39%) in optB88-vdW and 0.16 (18%) in RPBE. On average rev-vdW-DF2 put the 7 from the gas 0.56 eV (77%) too low, the 5 splittings on the surface 0.29 eV (31%) too low and the 3 recombinations 0.28 eV (22%) too high. In rev-vdW-DF2, 29 differences between them of over 0.2 eV (0.87 on average) were 58% off, and 86% had the right sign. So rev-vdW-DF2 missed our pass mark (0.2 eV and 25%, with differences under 50% off and 85% right in sign). RPBE met it. Trends between faces are barely tested. No measured case had a halogen, a precursor or a large ligand, or was on Mo or a silicide.", "That check is of clean faces. Among spectators only two values were checked, water's binding among O on Ru and CO's barrier to burning among O on Rh (with 0.44 of a layer, against the measured 0.5), and the mean absolute error was 0.18 eV (20% of the mean size) in rev-vdW-DF2, 0.33 (37%) in r²SCAN+rVV10, 0.18 (21%) in optB88-vdW and 0.27 (30%) in RPBE. These are too few for a pass.", "A lower arrangement may exist. A fragment that is no step's reactant has seldom had such a start.", "Of 161 random states and tops on covered faces, a search twice as long from another seed found one lower by over 0.1 eV for 29 (18%), by 1.12 eV at most, and only a higher one for 25. It found one for 1 of the 2 that had none.", "In 14 random cases with no spin in the narrower cells, VASP's r²SCAN+rVV10 gave the saddles' heights over their two ends within 0.008 eV of this program's on average (1.0% of their mean size), and 0.04 eV at worst."], "outcome": "The top is a saddle that was converged on DFT's forces, with a negative curvature along its mode. DFT relaxations from its two sides gave the structures before and after it. Those could stop at 0.05 eV/Å, so either may be a shelf and no true minimum.", "top_above_the_reactants_eV": {"covered": {"rev-vdW-DF2": 0.4, "r²SCAN+rVV10": 0.55, "optB88-vdW": 0.34, "RPBE": 1.58, "range": "1.24 eV, 173% of their mean size (0.21 eV without RPBE)"}, "clean": {"rev-vdW-DF2": 0.52, "r²SCAN+rVV10": 0.64, "optB88-vdW": 0.57, "RPBE": 0.82}}, "top_above_the_free_molecule_eV": {"covered": {"rev-vdW-DF2": -0.07, "r²SCAN+rVV10": 0.03, "optB88-vdW": -0.31, "RPBE": 1.56, "range": "1.87 eV, 380% of their mean size (0.34 eV without RPBE)", "signs": "differ, but only by RPBE's"}, "clean": {"rev-vdW-DF2": -0.11, "r²SCAN+rVV10": -0.1, "optB88-vdW": -0.15, "RPBE": 1.08}}, "rates": {"about": "By transition-state theory, at kT/h over the highest in free energy of the top and the two sides, with no tunnelling, diffusion or count of equivalent paths. Where two fragments meet, a constant is per site, and is to be multiplied by both coverages. The adsorbate's atoms vibrate harmonically on a rigid slab, with imaginary modes and those under 50 cm⁻¹ raised to that, which understates the entropy of what is loosely bound. They leave out the layer's own vibrations and the entropy of its arrangements. The products apart have no energy here, so no rise to them is counted.", "°C": [200, 300, 400], "forward": {"rev-vdW-DF2_zero_point_change_to_the_top_eV": -0.05, "rev-vdW-DF2_prefactor_over_the_top_at_300_°C_per_s": "3.7e+12", "log10_rate_constant_per_s": {"rev-vdW-DF2": [8.8, 9.5, 10.0], "r²SCAN+rVV10": [7.2, 8.2, 8.9], "optB88-vdW": [9.4, 10.0, 10.5], "RPBE": [-3.7, -0.8, 1.2], "range": [13.1, 10.8, 9.3], "range_without_RPBE": [2.2, 1.8, 1.6]}}, "from_the_gas": {"about": "Of an ideal gas that is trapped at every collision, and then either leaves or takes this step, on 15 sites a nm². It assumes a free way to where the path begins, which may be a ready hole in the layer, so the real chance may be orders of magnitude lower.", "collisions_per_site_and_s_at_10_Pa": [6200.0, 5600.0, 5200.0], "log10_chance_per_collision_if_the_way_in_is_free": {"rev-vdW-DF2": [-2.5, -2.4, -2.4], "r²SCAN+rVV10": [-3.6, -3.4, -3.2], "optB88-vdW": [-0.3, -0.5, -0.7], "RPBE": [-19.8, -16.7, -14.6], "range": [19.5, 16.2, 13.9], "range_without_RPBE": [3.3, 2.9, 2.5]}}}, "in_rev-vdW-DF2": {"apart": {"SiCl4*": "it lies clear of the slab", "Cl*": "Cl to 1 Co"}, "along_the_path": {"before": {"eV_against_the_top_on_the_structures_mesh": -0.11, "parting_Si2–Cl5_Å": 2.04, "bonded": "no bond to the slab"}, "top": {"eV_against_the_top_on_the_structures_mesh": 0.0, "parting_Si2–Cl5_Å": 2.38, "bonded": "Cl to 1 Co"}, "after": {"eV_against_the_top_on_the_structures_mesh": -0.11, "parting_Si2–Cl5_Å": 3.09, "bonded": "Cl to 1 Co"}}, "at_the_top": {"bonds_to_the_slab_Å": {"Cl5–Co(s)": [2.34]}, "own_bonds_Å": {"Cl1–Si2": 2.11, "Si2–Cl3": 2.14, "Si2–Cl4": 2.17, "Si2–Cl5": 2.38}, "bader_charge_e": -0.71, "bader_charges_e": {"Cl1": -0.73, "Si2": 2.03, "Cl3": -0.73, "Cl4": -0.72, "Cl5": -0.56}, "work_function_eV": {"the_layer_alone": 2.56, "with_it": 3.69}, "wavenumbers_cm-1": "50i 28 40 43 72 83 114 133 140 166 169 201 382 433 461", "to_the_nearest_spectators_Å": ["Cl5–H(l) 2.52", "Cl5–H(l) 2.63", "Cl5–H(l) 2.67"], "structure_Å": "Cl1 0.00 0.00 3.77; Si2 2.04 0.13 4.31; Cl3 2.41 -1.66 5.41; Cl4 2.04 1.71 5.78; Cl5 2.96 0.01 2.11; Co(s) 2.58 -0.51 -0.14; H(l) 1.41 2.00 2.22; H(l) 4.91 -1.75 2.02; H(l) 1.42 -2.16 2.14"}}, "notes": ["SiCl4* is bound differently on the clean face (Cl to 1 Co), so the two faces' values are of unlike states.", "Some of the clean face's values are from a cell of another width."], "doubts": ["The barrier to getting through the layer from the gas has no estimate here, and may be what limits this step.", "Some of these results are doubtful; see the notes after them."], "notes_on_the_results": {"doubts": ["Past the top one product has yet to bond to the surface. DFT didn't follow the rest of the way, so the barrier may be too low."]}, "run_times": ["a search for a fragment's layers with the learned potential PET-MAD (248 atoms): 10,028 s on 16 vCPUs (AMD EPYC).", "anneals by molecular dynamics, and relaxations with a learned potential, and not DFT (203 atoms): 44 s on one shared H100.", "relaxations with a learned potential, and not DFT (203 atoms): 2 s on one shared H100.", "rev-vdW-DF2 relaxation of a slab in our DFT code, 4 runs (203 atoms): 464 to 829 s each on 16 vCPUs (AMD EPYC).", "rev-vdW-DF2 single point on a slab in our DFT code, with a search for lower electronic states, 3 runs (203 to 208 atoms): 127 to 2,764 s each on 16 vCPUs (AMD EPYC, Intel Xeon).", "a search for a fragment's poses with the learned potential PET-MAD (133 atoms): 698 s on 16 vCPUs (AMD EPYC).", "a search for a step's saddles with the learned potential PET-MAD, 2 runs (133 to 208 atoms): 2,093 to 5,169 s each on 16 vCPUs (AMD EPYC).", "a search for a fragment's poses among spectators with the learned potential PET-MAD (208 atoms): 3,910 s on 16 vCPUs (Intel Xeon).", "rev-vdW-DF2 search for a saddle and its ends in our DFT code, with the learned potential PET-MAD choosing the steps (208 atoms): 2,279 s on 16 vCPUs (AMD EPYC).", "r²SCAN+rVV10 single point on a slab in our DFT code, with a search for lower electronic states, 2 runs (203 to 208 atoms): 306 to 444 s each on 16 vCPUs (AMD EPYC, Intel Xeon).", "optB88-vdW single point on a slab in our DFT code, with a search for lower electronic states, 2 runs (203 to 208 atoms): 96 to 118 s each on 16 vCPUs (AMD EPYC).", "RPBE single point on a slab in our DFT code, with a search for lower electronic states, 2 runs (203 to 208 atoms): 78 to 82 s each on 16 vCPUs (AMD EPYC).", "rev-vdW-DF2 force constants of an adsorbate by finite differences in our DFT code (208 atoms): 1,461 s on 16 vCPUs (Intel Xeon)."]}